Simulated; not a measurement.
{"formula": "BaP4Te2", "space_group": "Pnma", "property": "point defect", "of": {"defect": "O on P's site", "site": ["P", "4c", 0.0967, 0.25, 0.6659]}, "method": {"name": "HSE06 supercell at one k-point, with the atoms held where r²SCAN+rVV10 left them after a search in PBEsol, and corrected for its size", "program": "VASP 6.6.1, with our DFT code for the band gap and the permittivities, and pydefect 0.10.1 for the correction"}, "notes": ["Charges from +1 to −1 were calculated, in a supercell of 56 atoms whose images lie 9.6 Å apart. There, at one mean-value k-point, away from Γ, VASP relaxed 14 defect structures with PBEsol, and then, with r²SCAN+rVV10, the best at each charge that the defect held. A relaxation stops, often at its first step in the second functional, once it is predicted to gain under 4 meV more in the first or 8 meV in the second, and that gain is counted. One that runs out of steps may have up to 50 meV left. The size correction (after Kumagai and Oba) uses a static permittivity of 12.2 to 19.5 by axis. Of three sites it is on the one that is lowest at a charge of +1, by 0.26 and 0.43 eV in PBEsol. Its other charges were started only there, and on another site its levels may differ.", "Only the nearest neighbours are listed, so longer bonds may be left out.", "The remaining notes are on the crystal's structure and ground state.", "The gap in r²SCAN+rVV10 is typically 20 to 30% too narrow, by our tests."], "values": {"host_band_gap_eV": 1.7, "stable_charges": [1, -1], "transition_levels": [{"charges": "+1/-1", "above_valence_band_eV": 0.77, "below_conduction_band_eV": 0.93}]}, "structure": {"cell": {"a": 16.564, "b": 6.498, "c": 7.095}, "sites": [["Ba", "4c", 0.1621, 0.25, 0.1003], ["P", "4c", 0.0967, 0.25, 0.6659], ["P", "4c", 0.3785, 0.25, 0.1206], ["P", "8d", 0.0651, 0.0063, 0.4619], ["Te", "4c", 0.2473, 0.25, 0.5952], ["Te", "4c", 0.4373, 0.25, 0.4404]], "relaxed_in": "r²SCAN+rVV10", "starting_structure": "a measured one from the Crystallography Open Database"}, "ground_state": {"method": "r²SCAN+rVV10", "program": "our DFT code", "energy_above_hull_meV_per_atom": 0, "magnetic_order": "none"}, "notes_on_the_results": {"notes": ["VASP then ran HSE06 on three of the defect's structures and on the perfect cell, with the atoms held. Those are the states that were stable in r²SCAN or might become so, and the hybrid hasn't tested any other charge. The valence-band top is the perfect cell's highest level, moved by r²SCAN's step from its k-point to the true top, and the gap of 1.7 eV is HSE06's by our DFT code. These values leave out spin–orbit coupling, which narrows the ground state's gap by 0.04 eV.", "As the Fermi level rises through the gap, the defect's charge goes from +1 to −1. (+1/−1) lies 0.77 eV above the valence-band top and 0.93 eV below the conduction-band bottom. It takes more than one electron at once (negative U), and there the charge 0 lies 0.16 eV higher.", "Counting from the valence-band top, the study from r²SCAN+rVV10's energies, in the same gap, has (+1/−1) at 0.71 eV.", "At a charge of +1, it has 1 P at 1.58 Å and 1 Te at 2.72 Å, where P had 2 P at 2.21 Å and 1 Te at 2.54 Å (of which 1 P is now 3.13 Å away), and lies 0.4 Å off the site. At a charge of −1, it has 1 P at 1.58 Å and 1 Te at 2.66 Å, where P had 2 P at 2.21 Å and 1 Te at 2.54 Å (of which 1 P is now 3.13 Å away), and lies 0.6 Å off the site."], "on_the_method": {"known_error": "Twenty donors' levels were 0.13 eV from measured ones on average, but the eight deeper than 0.1 eV were 0.3 off and the worst 1.2."}}, "run_times": {"this_property": ["Our DFT code, r²SCAN single point (28 atoms, 18 k-points): 19 s on 4 vCPUs (AMD EPYC).", "Our DFT code, r²SCAN single point (28 atoms, 60 k-points): 16 s on 16 vCPUs (AMD EPYC).", "Our DFT code, r²SCAN single point with band energies, 3 runs (28 atoms, 18 k-points): from 12 s (bands at 11 k-points) to 20 s (bands at 37 k-points) on 16 vCPUs, summing to 47 s.", "Our DFT code, HSE06 single point with band energies (28 atoms, 18 k-points, bands at 3 k-points): 4.2 min on 32 vCPUs (Intel Xeon).", "Our DFT code, r²SCAN single point with band energies (28 atoms, 24 k-points, bands at 4 k-points): 15 s on 16 vCPUs (Intel Xeon).", "Our DFT code, r²SCAN DFPT Γ-point phonons, permittivity and Born charges with their ground state (28 atoms, 32 k-points, further k-points of its own for the field's response): 5.5 min on 16 vCPUs (Intel Xeon).", "pydefect, finite-size charge corrections, 14 runs: 2 to 4 s each on 4 vCPUs, summing to 42 s.", "Its runs, timed or not, include those on the perfect crystal, and the semilocal search for the defect's structures."]}}